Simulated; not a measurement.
{"formula": "C8H16N2O6S", "space_group": "C2/c", "property": "relaxed structure and formation energy", "method": {"name": "r²SCAN+rVV10", "program": "dft", "known_error": "On molecular and organic crystals with hydrogen in our tests, none with a Hubbard U, it put 14 formation energies 0.1 eV per atom below their measured enthalpies, and made volumes 5% too small, on average. Its competing phases and elements may have used any of our builds. Put on one zero, their energies agreed within 0.13 meV per atom in nine of ten, but about one magnetic run in fifty ended in another state."}, "notes": ["The hull is built from a list of measured and predicted phases of these elements, in the same method. Most of those were relaxed by a learned potential and then loosely by DFT, which in a few left the potential's cell as it was.", "The formation energy leaves out zero-point energy, which matters with so much hydrogen, and in our tests those of compounds rich in N–H bonds lay 0.06 to 0.19 eV per atom below their measured enthalpies.", "The cohesive energy is relative to free atoms, and not to free molecules.", "An organic compound can lie far above the hull and still keep, since its bonds change only over high barriers.", "The groups are judged by their atoms' distances, and leave out bonds to metals.", "A label such as C1 counts that element's sites, in the structure's order.", "The formation energy is relative to graphite, H₂ molecules, O₂ molecules, N₂ molecules and orthorhombic S₈.", "Our list of phases has no other structure of this formula, so none was compared.", "In a crystal of molecules, the gap in r²SCAN+rVV10 was typically 35 to 45% narrower than by G₀W₀ in our tests."], "structure": {"cell": {"a": 11.13, "b": 11.698, "c": 10.062, "beta": 121.01}, "sites": [["C", "8f", 0.0428, 0.0013, 0.3313], ["C", "8f", 0.0422, 0.4827, 0.9635], ["C", "8f", 0.0741, 0.11, 0.3929], ["C", "8f", 0.1518, 0.146, 0.5575], ["H", "8f", 0.0266, 0.4729, 0.6615], ["H", "8f", 0.0368, 0.3105, 0.0055], ["H", "8f", 0.0777, 0.0753, 0.9018], ["H", "8f", 0.122, 0.4535, 0.4856], ["H", "8f", 0.1676, 0.3477, 0.9753], ["H", "8f", 0.1797, 0.3795, 0.1485], ["H", "8f", 0.2114, 0.3072, 0.7654], ["H", "8f", 0.2357, 0.0748, 0.1459], ["O", "8f", 0.1331, 0.2478, 0.5858], ["O", "8f", 0.231, 0.0747, 0.6591], ["O", "8f", 0.2487, 0.3445, 0.8673], ["N", "8f", 0.1122, 0.3721, 0.0285], ["S", "4e", 0, 0.2119, 0.25]], "relaxed_in": "r²SCAN+rVV10", "before_relaxation": {"source": "a measured one from the Crystallography Open Database", "space_group": "C2/c", "cell": {"a": 11.466, "b": 11.84, "c": 10.234, "beta": 121.87}, "sites": [["C", "8f", 0.0424, 0.004, 0.3313], ["C", "8f", 0.0445, 0.4833, 0.9691], ["C", "8f", 0.0733, 0.1104, 0.3916], ["C", "8f", 0.1511, 0.1458, 0.5564], ["H", "8f", 0.0117, 0.4774, 0.6436], ["H", "8f", 0.0443, 0.3197, 0.0124], ["H", "8f", 0.076, 0.0703, 0.8934], ["H", "8f", 0.1146, 0.4659, 0.4936], ["H", "8f", 0.1535, 0.3538, 0.99], ["H", "8f", 0.1681, 0.3786, 0.137], ["H", "8f", 0.209, 0.3091, 0.781], ["H", "8f", 0.246, 0.0892, 0.144], ["O", "8f", 0.1304, 0.2447, 0.5849], ["O", "8f", 0.2313, 0.076, 0.6552], ["O", "8f", 0.2376, 0.3449, 0.8649], ["N", "8f", 0.1097, 0.3726, 0.0332], ["S", "4e", 0, 0.2112, 0.25]]}}, "values": {"formation_energy_eV_per_atom": -0.557, "energy_above_hull_meV_per_atom": 104, "cohesive_energy_eV_per_atom": 4.46, "band_gap_eV": 3.47, "gap_is_direct": true, "least_direct_gap_eV": 3.47, "density_g_per_cm3": 1.59, "volume_Å3_per_atom": 8.51, "magnetic_order": "none", "covalent_groups_of_non_metals_per_formula_unit": {"C6H2O4S": 1, "C2H10N2": 1, "H2O": 2}, "dimensions_of_bonding": 0, "is_polar": false, "nearest_neighbours_Å": {"H–O": 0.98, "H–N": 1.04, "C–H": 1.08, "C–O": 1.26, "C–C": 1.38, "C–S": 1.72}, "neighbours": {"C1": "1 H at 1.08 Å and 2 C at 1.38 and 1.41 Å (C–C–C 113°)", "C2": "2 H at 1.09 Å (109° apart), 1 N at 1.48 Å and 1 C at 1.51 Å (N–C–C 110°)", "C3": "2 C at 1.38 and 1.48 Å (129° apart) and 1 S at 1.72 Å", "C4": "2 O at 1.26 and 1.27 Å (125° apart) and 1 C at 1.48 Å", "H1, H3 and H4": "1 C at 1.08 to 1.09 Å", "H2": "1 N at 1.04 Å, facing 1 O at 1.78 Å (N–H···O 157°)", "H5 and H6": "1 N at 1.04 to 1.05 Å, facing 1 O at 1.73 to 1.74 Å (N–H···O 164 to 165°)", "H7": "1 O at 0.99 Å, facing 1 O at 1.70 Å (O–H···O 175°)", "H8": "1 O at 0.98 Å, facing 1 O at 1.76 Å (O–H···O 169°)", "O1 and O2": "1 C at 1.26 to 1.27 Å", "O3": "2 H at 0.98 and 0.99 Å (107° apart)", "N": "3 H (2 at 1.04 and 1 at 1.05 Å) and 1 C at 1.48 Å", "S": "2 C at 1.72 Å (92° apart)"}, "lowest_mixture_of_other_formulas": [{"formula": "(NH4)2CO3·H2O", "space_group": "Pnma", "share_of_atoms": 0.343, "formation_energy_eV_per_atom": -0.855, "structure_is_from": "OQMD"}, {"formula": "H2O", "space_group": "R-3", "share_of_atoms": 0.303, "formation_energy_eV_per_atom": -1.067, "structure_is_from": "the Materials Project"}, {"formula": "C", "share_of_atoms": 0.222}, {"formula": "(NH4)2S5", "space_group": "P2_1/c", "share_of_atoms": 0.076, "formation_energy_eV_per_atom": -0.3, "structure_is_from": "the Materials Project"}, {"formula": "(NH4)2S", "space_group": "Fm-3m", "share_of_atoms": 0.056, "formation_energy_eV_per_atom": -0.377, "structure_is_from": "OQMD"}], "energy_above_that_mixture_meV_per_atom": 104}, "measured": ["Measured at 298 K: a = 11.466 Å, b = 11.840 Å, c = 10.234 Å and β = 121.87° (Wu et al., Acta Crystallographica E, 2006; COD 2209716). The relaxed volume is 4.8% smaller. In the measured cell, the relaxed fractional coordinates put every atom but H within 0.12 Å of its measured place, and every H within 0.29 Å. A measured place of H is often rough, above all where it was found with X-rays, which hardly see H and put it too near the atom that it is bonded to."], "notes_on_the_results": {"notes": ["DFT reaches this structure both by itself and after a learned potential has taken the relaxation's first steps. No distortion of lower symmetry was looked for, except any that an order of spins or orbitals brings, so the crystal may be unstable against one.", "The strongest bonds, judged by their lengths, form separate C₂H₁₀N₂, C₆H₂O₄S and H₂O groups, and the shortest contact between those is H–O at 1.70 Å. Between atoms other than H it is O–O at 2.68 Å.", "No moments survive from a start with parallel spins.", "The band gap is direct, at the zone-boundary point k = (0, 1, 0). Here k is in the reciprocal axes of the conventional cell."]}, "run_times": {"relaxation_and_ground_state": ["The learned potential PET-MAD, first guess at the structure, which DFT may not use (66 atoms): 15 s on 4 vCPUs (Intel Xeon).", "r²SCAN+rVV10 single point, 2 runs (66 atoms, 16 k-points, spin-polarised): 11 to 15 s each on 16 vCPUs (Intel Xeon).", "r²SCAN+rVV10 relaxation, 4 runs (66 atoms): from 11 s (12 k-points, 5 steps) to 24 s (16 k-points, 11 steps) on 16 vCPUs, summing to 70 s.", "r²SCAN+rVV10 single point with band energies, 2 runs (66 atoms, 16 k-points): 23 s (bands at 60 k-points) and 23 s (bands at 25 k-points) on 16 vCPUs (Intel Xeon).", "Together these used 39 vCPU-minutes."]}}